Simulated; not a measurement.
{"formula": "SrYAlSe4", "space_group": "P2_1/m", "property": "spin–orbit splittings at the band edges", "method": {"name": "r²SCAN with spin–orbit coupling", "program": "dft", "known_error": "In our tests on 11 semiconductors with no atom heavier than tellurium, r²SCAN's split-off energies were typically 5% under the measured ones (in Carrier and Wei, arXiv:cond-mat/0403409), while its gaps are usually too narrow, and its spin splittings have had only one test against measurement (Sakano et al., arXiv:1205.3005)."}, "notes": ["The bands, and so the gap, were made self-consistent with spin–orbit coupling, with no atom moved.", "The crystal has an inversion, which with time reversal keeps every level twofold, so no band's spins are split.", "Coordinates of k are in the reciprocal axes of the conventional cell.", "The remaining notes are on the crystal's structure and ground state.", "The gap in r²SCAN+rVV10 is typically 20 to 30% too narrow, by our tests."], "structure": {"cell": {"a": 6.749, "b": 6.919, "c": 8.263, "beta": 107.14}, "sites": [["Sr", "2e", 0.2408, 0.25, 0.0582], ["Y", "2e", 0.2262, 0.25, 0.5558], ["Al", "2e", 0.7627, 0.25, 0.681], ["Se", "2e", 0.553, 0.25, 0.401], ["Se", "2e", 0.5646, 0.25, 0.87], ["Se", "4f", 0.0067, 0.5068, 0.7316]], "relaxed_in": "r²SCAN+rVV10", "starting_structure": "a calculated one from the Alexandria database"}, "values": {"r²SCAN_gap_without_the_coupling_eV": 1.66, "r²SCAN_gap_with_the_coupling_eV": 1.63, "valence_top_at": "Γ", "conduction_bottom_at": "zone-boundary point k = (0.5, 0, 0)", "valence_spin_splitting_meV": 0, "valence_spin_splitting_coefficient_α_eV_Å": 0, "conduction_spin_splitting_meV": 0, "conduction_spin_splitting_coefficient_α_eV_Å": 0}, "ground_state": {"method": "r²SCAN+rVV10", "program": "dft", "energy_above_hull_meV_per_atom": 72, "magnetic_order": "none"}, "notes_on_the_results": {"notes": ["Without the coupling, neither edge is a threefold level that lies clear of the other bands, so no split-off energy is given."]}, "run_times": {"this_property": ["r²SCAN single point (14 atoms, 24 k-points): 13 s on 4 vCPUs (AMD EPYC).", "r²SCAN single point (14 atoms, 120 k-points): 10 s on 16 vCPUs (AMD EPYC).", "r²SCAN single point with band energies, 2 runs (14 atoms, 24 k-points): 10 s (bands at 40 k-points) and 12 s (bands at 85 k-points) on 16 vCPUs (AMD EPYC).", "r²SCAN single point with band energies (14 atoms, 24 k-points, bands at 10 k-points): 13 s on 4 vCPUs (AMD EPYC).", "r²SCAN+SOC single point with band energies (14 atoms, 24 k-points, with a search for the band edges over many further k-points): 21 s on 16 vCPUs (AMD EPYC).", "Together these used 16 vCPU-minutes."]}}